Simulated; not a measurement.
{"material": "amorphous SiO₂/largely crystalline HfO₂ with an oxide layer of Tl, at 3.6×10¹⁴ cations/cm²", "family": "thinner and thicker dipole layers between amorphous silica and largely crystalline hafnia", "design": {"dopant": "Tl", "codopant": null, "share": 50, "cations": 4}, "added_cations_1e14_per_cm2": {"Tl": 3.63}, "method": "Learned potentials made this structure. NEP89 quenched the two films, and PET-MAD relaxed them, and then, with every mass set to 25 u, melted the middle of the stack at 5000 K, held it at 3200 K for 4.5 ps, cooled it to 1400 K in 9 ps and then to 100 K, and relaxed it. r²SCAN at 500 eV (PAW, Γ point, dipole correction) then relaxed it for up to 12 steps, towards 0.12 eV/Å. Atoms tagged 0 stayed where the potentials put them, and those tagged 2 moved as one body. The undoped stacks' and crystalline oxides' values were calculated beforehand in the DFT code, with the same PAW files. A threshold shift is the vacuum step of a blank, which is the same stack with a layer of HfO₂, less this stack's. The blank's layer has as many cations as this one. What HSE06 adds to the blank is taken from a blank with eight. No cell was tested for whether bonds still join the silica to the hafnia.", "check_against_measurements": "At this dose the method failed its check. With La, Al and Y, mean shifts from the blank were 0.165 V off, where predicting no shift gives 0.166, though the three came out in the measured order. From the stack with no layer, which wasn't the check's zero, they were 0.05 V off. The measured values were interpolated or scaled from other doses, and the other elements and quantities are unchecked at this one. No measured shift was compared for Tl.", "limits": "There is no silicon channel, gate metal or fixed charge, and the layer was put at the interface by hand. The potentials have no explicit long-range electrostatics. PET-MAD's energies favour large dipoles more than r²SCAN's do, so it probably exaggerates differences between layers. The slab's free faces can set its gap. The melt's height is fixed by an assumed volume for each oxide, which the added thickness mostly repeats.", "note": "This is one small glass. Its step scatters from glass to glass by 0.6 to 1.2 V, depending on the layer, so only the mean of many is a prediction. A state's shares are as the DFT code divides it among the atoms, and another division would give other shares.", "zero_of_the_shifts": "The blank only adds HfO₂ to HfO₂, which should shift nothing, yet its vacuum step lies 0.21 ± 0.05 V from that of the stack with no layer, for an unknown cause. So the zero of these shifts is unsure by about that much, and those from the blank were mostly more negative than the measured ones.", "threshold_shift_of_all_cells_V": {"mean": -0.675, "standard_error": 0.078, "cells": 127, "mean_from_the_stack_with_no_layer": -0.463}, "r2SCAN": {"vacuum_step_hafnia_less_silica_eV": -1.099, "slab_gap_eV": 3.772, "highest_filled_state_shares": {"Si": 0.01, "O": 0.54, "Hf": 0.04, "Tl": 0.42}, "lowest_empty_state_shares": {"Si": 0.01, "O": 0.34, "Hf": 0.07, "Tl": 0.58}, "threshold_shift_V": -0.432, "largest_force_left_eV_per_angstrom": 0.064, "dopants": {"Tl": {"effective_coordination_number": 3.81, "oxygen_bond_angstrom": 2.683, "share_of_its_oxygens_on_Si": 0.4, "share_of_its_oxygens_on_Hf": 0.73}}, "Si_O_Si_bridges": 45, "oxygens_on_one_Si": 6, "O_O_bonds": 0}, "structure_from_the_learned_potentials": {"cell_angstrom": [10.5, 10.5, 28.0], "elements": "Si O O Si O O O O O O O O O O Si O O O O Si O Si O Si O O O Si O O Si O Si Si O O O O O Si O O Si Si Si Si Si O O O O O O Si Si O O O Si Si Si Si O O O O O O Si Si O O O O Hf O O Hf Hf O O Hf O O O O O Hf Hf O O Hf Hf O O Hf O O O O O Hf O O O Hf Hf Hf O O Hf O O O Hf O O O O O O O O Hf O Hf Hf Hf Hf O O O O O O O O Hf Hf Hf Hf O O O O Tl Tl Tl O Tl", "tags": "100111110011010010000000101011011001100100010100000110010011110011111001221221222221111112221121211121212221121212221122112211212111221212221111111111", "positions_angstrom": [[4.956, 5.255, 10.087], [6.033, 1.217, 6.501], [3.886, 8.082, 8.817], [2.515, 3.456, 14.368], [3.108, 2.705, 13.015], [1.455, 0.814, 12.103], [10.301, 0.273, 10.02], [6.215, 4.34, 10.7], [4.447, 2.524, 8.228], [1.002, 2.716, 5.465], [3.266, 4.927, 10.36], [7.462, 2.15, 11.366], [8.086, 0.843, 8.187], [1.284, 7.938, 9.788], [3.244, 1.565, 8.758], [6.092, 9.52, 8.034], [0.958, 3.885, 11.903], [9.304, 9.105, 8.236], [6.905, 5.936, 6.23], [1.547, 9.244, 6.068], [5.449, 5.414, 8.48], [9.769, 4.477, 8.697], [0.288, 3.91, 7.597], [2.596, 6.413, 6.191], [6.717, 0.171, 12.876], [10.462, 9.365, 5.789], [7.881, 10.144, 10.469], [6.982, 0.121, 7.204], [2.047, 4.99, 14.104], [3.04, 8.275, 11.665], [2.14, 1.703, 6.079], [8.56, 4.381, 12.281], [4.647, 8.095, 11.491], [4.805, 9.402, 9.005], [7.857, 9.764, 6.135], [8.736, 3.655, 9.666], [1.318, 6.357, 11.803], [8.753, 5.523, 8.007], [1.642, 5.239, 5.593], [2.918, 1.505, 11.956], [5.622, 3.816, 6.329], [9.032, 7.354, 6.172], [8.516, 5.862, 6.443], [7.809, 0.633, 11.775], [4.952, 2.414, 6.677], [0.14, 0.04, 11.624], [9.152, 8.893, 6.601], [4.192, 6.049, 6.172], [2.104, 0.169, 5.527], [2.278, 7.878, 5.486], [9.487, 4.816, 5.582], [3.018, 1.867, 10.348], [0.446, 8.952, 11.986], [5.515, 5.344, 6.844], [2.284, 7.912, 8.569], [5.252, 9.268, 10.533], [2.138, 6.531, 7.746], [2.01, 1.713, 7.715], [8.925, 10.353, 9.218], [1.499, 7.892, 11.362], [1.575, 4.959, 10.878], [7.773, 3.734, 11.011], [3.814, 0.082, 8.595], [1.738, 9.137, 7.672], [0.467, 5.096, 9.683], [9.307, 0.497, 12.446], [5.111, 6.647, 10.966], [4.092, 0.444, 12.378], [5.202, 10.183, 13.295], [0.465, 4.179, 6.007], [3.65, 2.209, 5.73], [5.207, 8.551, 12.945], [7.272, 10.033, 22.469], [2.024, 3.022, 22.486], [7.495, 8.223, 18.284], [2.024, 10.027, 22.474], [4.467, 6.519, 22.535], [2.268, 8.038, 18.393], [5.896, 3.022, 20.995], [9.711, 3.026, 22.532], [7.271, 3.029, 22.462], [0.651, 10.027, 21.003], [9.713, 6.529, 22.526], [9.127, 3.55, 14.963], [8.763, 10.004, 18.722], [6.273, 1.414, 16.793], [3.277, 3.312, 18.355], [10.416, 4.462, 13.645], [7.233, 4.777, 18.371], [2.024, 6.529, 22.485], [4.467, 3.017, 22.53], [0.653, 3.028, 21.012], [1.874, 4.778, 18.433], [0.517, 4.706, 16.921], [10.036, 4.777, 20.717], [5.164, 10.068, 16.866], [2.06, 8.275, 20.523], [8.965, 1.033, 16.704], [6.21, 10.04, 18.754], [4.965, 10.304, 14.858], [7.308, 8.276, 20.518], [10.181, 6.626, 16.73], [10.035, 8.278, 20.711], [0.734, 6.538, 18.874], [2.063, 4.779, 20.53], [8.566, 8.277, 22.1], [3.316, 1.27, 22.108], [7.604, 1.318, 18.313], [3.112, 6.253, 17.895], [7.31, 4.785, 20.514], [2.144, 1.437, 18.429], [4.467, 10.019, 22.533], [8.535, 6.244, 17.813], [9.713, 10.027, 22.526], [8.563, 1.277, 22.097], [7.307, 1.278, 20.511], [3.647, 3.292, 15.517], [6.261, 6.581, 18.902], [10.035, 1.28, 20.713], [4.78, 1.27, 20.711], [9.018, 8.421, 16.702], [0.987, 2.897, 14.708], [4.785, 4.773, 20.72], [3.316, 8.269, 22.108], [8.582, 3.206, 17.973], [4.816, 2.872, 17.118], [8.563, 4.777, 22.1], [10.179, 10.002, 17.321], [5.898, 10.023, 21.0], [0.805, 2.958, 18.888], [3.838, 1.034, 17.498], [0.985, 8.248, 16.84], [2.06, 1.282, 20.523], [4.784, 8.271, 20.717], [10.084, 6.21, 14.764], [7.273, 6.528, 22.479], [6.399, 8.445, 16.658], [0.654, 6.528, 21.008], [5.902, 6.523, 21.005], [3.319, 4.77, 22.113], [10.1, 2.806, 16.52], [0.94, 1.184, 16.857], [3.706, 8.9, 17.471], [6.026, 4.509, 16.807], [6.123, 2.956, 18.899], [4.785, 6.472, 16.048], [7.832, 8.029, 14.391], [2.202, 7.384, 14.429], [1.14, 10.021, 18.85], [6.855, 3.262, 14.224]]}, "structure_after_r2SCAN": {"cell_angstrom": [10.5, 10.5, 28.0], "elements": "Si O O Si O O O O O O O O O O Si O O O O Si O Si O Si O O O Si O O Si O Si Si O O O O O Si O O Si Si Si Si Si O O O O O O Si Si O O O Si Si Si Si O O O O O O Si Si O O O O Hf O O Hf Hf O O Hf O O O O O Hf Hf O O Hf Hf O O Hf O O O O O Hf O O O Hf Hf Hf O O Hf O O O Hf O O O O O O O O Hf O Hf Hf Hf Hf O O O O O O O O Hf Hf Hf Hf O O O O Tl Tl Tl O Tl", "tags": "100111110011010010000000101011011001100100010100000110010011110011111001221221222221111112221121211121212221121212221122112211212111221212221111111111", "positions_angstrom": [[4.953, 5.191, 10.061], [6.033, 1.217, 6.501], [3.886, 8.082, 8.817], [2.512, 3.33, 14.263], [3.182, 2.647, 12.922], [1.47, 0.752, 12.076], [10.304, 0.262, 10.013], [6.208, 4.257, 10.652], [4.447, 2.524, 8.228], [1.002, 2.716, 5.465], [3.271, 4.868, 10.294], [7.475, 2.067, 11.278], [8.086, 0.843, 8.187], [1.264, 7.917, 9.769], [3.244, 1.565, 8.758], [6.092, 9.52, 8.034], [0.999, 3.78, 11.781], [9.304, 9.105, 8.236], [6.905, 5.936, 6.23], [1.547, 9.244, 6.068], [5.449, 5.414, 8.48], [9.769, 4.477, 8.697], [0.288, 3.91, 7.597], [2.596, 6.413, 6.191], [6.716, 0.11, 12.824], [10.462, 9.365, 5.789], [7.899, 10.068, 10.449], [6.982, 0.121, 7.204], [2.012, 4.853, 14.043], [3.052, 8.245, 11.581], [2.14, 1.703, 6.079], [8.58, 4.298, 12.177], [4.656, 8.027, 11.431], [4.805, 9.402, 9.005], [7.857, 9.764, 6.135], [8.736, 3.594, 9.597], [1.372, 6.295, 11.757], [8.753, 5.523, 8.007], [1.642, 5.239, 5.593], [2.929, 1.44, 11.898], [5.622, 3.816, 6.329], [9.032, 7.354, 6.172], [8.516, 5.862, 6.443], [7.821, 0.566, 11.742], [4.952, 2.414, 6.677], [0.149, -0.012, 11.607], [9.152, 8.893, 6.601], [4.192, 6.049, 6.172], [2.104, 0.169, 5.527], [2.278, 7.878, 5.486], [9.487, 4.816, 5.582], [2.985, 1.865, 10.318], [0.447, 8.897, 11.969], [5.515, 5.344, 6.844], [2.284, 7.912, 8.569], [5.3, 9.203, 10.505], [2.138, 6.531, 7.746], [2.01, 1.713, 7.715], [8.929, 10.345, 9.209], [1.506, 7.84, 11.337], [1.598, 4.912, 10.818], [7.765, 3.653, 10.93], [3.814, 0.082, 8.595], [1.738, 9.137, 7.672], [0.448, 5.117, 9.669], [9.313, 0.444, 12.43], [5.108, 6.567, 10.949], [4.109, 0.366, 12.236], [5.194, 10.104, 13.176], [0.465, 4.179, 6.007], [3.65, 2.209, 5.73], [5.226, 8.466, 12.88], [7.334, 9.674, 22.172], [2.086, 2.662, 22.189], [7.532, 7.879, 17.986], [2.086, 9.667, 22.177], [4.529, 6.159, 22.238], [2.326, 7.682, 18.108], [5.958, 2.663, 20.698], [9.773, 2.666, 22.235], [7.333, 2.67, 22.165], [0.713, 9.668, 20.706], [9.775, 6.17, 22.229], [9.123, 3.232, 14.758], [8.819, 9.66, 18.451], [6.335, 1.086, 16.541], [3.34, 2.942, 18.177], [10.372, 4.254, 13.494], [7.301, 4.435, 18.096], [2.086, 6.17, 22.188], [4.529, 2.657, 22.233], [0.715, 2.669, 20.714], [1.949, 4.42, 18.13], [0.548, 4.375, 16.657], [10.098, 4.417, 20.42], [5.209, 9.737, 16.628], [2.122, 7.915, 20.226], [9.021, 0.696, 16.443], [6.261, 9.684, 18.48], [4.86, 10.222, 14.71], [7.37, 7.917, 20.221], [10.223, 6.287, 16.502], [10.096, 7.919, 20.414], [0.802, 6.178, 18.585], [2.125, 4.42, 20.233], [8.628, 7.918, 21.803], [3.378, 0.91, 21.811], [7.671, 0.984, 18.032], [3.167, 5.904, 17.596], [7.372, 4.425, 20.216], [2.183, 1.078, 18.144], [4.529, 9.66, 22.236], [8.581, 5.914, 17.567], [9.775, 9.668, 22.228], [8.625, 0.918, 21.8], [7.369, 0.918, 20.214], [3.613, 3.132, 15.43], [6.298, 6.237, 18.596], [10.097, 0.921, 20.416], [4.842, 0.911, 20.414], [9.063, 8.082, 16.443], [1.02, 2.67, 14.52], [4.847, 4.414, 20.423], [3.378, 7.909, 21.811], [8.636, 2.867, 17.722], [4.864, 2.528, 16.919], [8.625, 4.417, 21.803], [10.222, 9.658, 17.048], [5.959, 9.663, 20.703], [0.845, 2.601, 18.568], [3.901, 0.699, 17.274], [1.038, 7.897, 16.561], [2.122, 0.922, 20.226], [4.845, 7.911, 20.42], [10.0, 5.963, 14.548], [7.335, 6.169, 22.182], [6.455, 8.14, 16.344], [0.716, 6.168, 20.711], [5.964, 6.164, 20.708], [3.381, 4.411, 21.816], [10.164, 2.458, 16.27], [1.007, 0.821, 16.556], [3.741, 8.55, 17.167], [6.097, 4.153, 16.539], [6.179, 2.618, 18.622], [4.879, 6.117, 15.764], [7.999, 7.791, 14.076], [2.351, 7.272, 14.316], [1.192, 9.663, 18.559], [6.804, 3.126, 14.083]]}, "run_times": ["melt and quench of 2 cells with the learned potential PET-MAD, 64 runs (150 atoms): 1,851 to 4,333 s each on 4 vCPUs (AMD EPYC, Intel Xeon).", "r²SCAN relaxation, 127 runs (150 atoms): 107 to 1,980 s each on 16 vCPUs (AMD EPYC, Intel Xeon).", "HSE06 single point, 4 runs (150 atoms): 478 to 861 s each on 16 vCPUs (AMD EPYC, Intel Xeon)."]}